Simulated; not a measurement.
{"series": "Guests in hexagonal VN, on the N site", "what_changes": "the guest", "about": "These values are gathered from the members' own records, and the series may have further members that aren't given here. A pair of members is compared in the methods that have both. The methods disagree on it if two put it in opposite orders, each by more than any stated margin, and it's otherwise too close to tell if one is within that margin. Signs are counted likewise. A percentage is null where the mean size is within the margin. Agreement between methods doesn't show that they're right.", "quantities": [{"quantity": "the solution energy from the guest's element, with the replaced atom going to its own pure element, in eV", "methods_and_checks": ["Calculated in the DFT code at 0 K, at r²SCAN's structures, which began from a learned potential's search. The other methods are single points. These solution energies haven't been checked against measurements."], "members": [{"member": "Be", "r²SCAN": 6.87, "PBEsol": 6.69, "RPBE": 5.69, "optB86b-vdW": 6.56}, {"member": "Al", "note": "Its own record lists a doubt.", "r²SCAN": 9.79, "PBEsol": 9.67, "RPBE": 8.53, "optB86b-vdW": 9.43}, {"member": "Si", "r²SCAN": 7.02, "PBEsol": 6.77, "RPBE": 5.85, "optB86b-vdW": 6.76}, {"member": "Mn", "r²SCAN": 7.64, "PBEsol": 7.23, "RPBE": 6.36, "optB86b-vdW": 7.07}, {"member": "Fe", "r²SCAN": 8.57, "PBEsol": 7.99, "RPBE": 7.07, "optB86b-vdW": 7.81}, {"member": "Co", "r²SCAN": 7.85, "PBEsol": 7.63, "RPBE": 6.66, "optB86b-vdW": 7.45}, {"member": "Ni", "r²SCAN": 7.86, "PBEsol": 7.77, "RPBE": 6.81, "optB86b-vdW": 7.58}, {"member": "Cu", "r²SCAN": 8.9, "PBEsol": 8.86, "RPBE": 7.88, "optB86b-vdW": 8.69}, {"member": "Zn", "note": "Its own record lists a doubt.", "r²SCAN": 9.38, "PBEsol": 9.44, "RPBE": 8.47, "optB86b-vdW": 9.27}, {"member": "Ga", "r²SCAN": 9.09, "PBEsol": 8.91, "RPBE": 8.01, "optB86b-vdW": 8.79}, {"member": "Ge", "r²SCAN": 7.94, "PBEsol": 7.71, "RPBE": 6.88, "optB86b-vdW": 7.65}, {"member": "Ru", "r²SCAN": 9.81, "PBEsol": 10.0, "RPBE": 8.73, "optB86b-vdW": 9.73}, {"member": "Rh", "note": "Its own record lists a doubt.", "r²SCAN": 9.35, "PBEsol": 9.56, "RPBE": 8.26, "optB86b-vdW": 9.27}, {"member": "Pd", "r²SCAN": 9.91, "PBEsol": 10.0, "RPBE": 8.83, "optB86b-vdW": 9.75}, {"member": "Ag", "r²SCAN": 12.16, "PBEsol": 12.06, "RPBE": 11.0, "optB86b-vdW": 11.83}, {"member": "Cd", "note": "Its own record lists a doubt.", "r²SCAN": 13.22, "PBEsol": 13.26, "RPBE": 12.16, "optB86b-vdW": 13.0}, {"member": "In", "note": "Its own record lists a doubt.", "r²SCAN": 13.54, "PBEsol": 13.47, "RPBE": 12.45, "optB86b-vdW": 13.26}, {"member": "Sn", "r²SCAN": 12.95, "PBEsol": 12.7, "RPBE": 11.59, "optB86b-vdW": 12.5}, {"member": "Sb", "r²SCAN": 11.93, "PBEsol": 11.63, "RPBE": 10.56, "optB86b-vdW": 11.5}, {"member": "Os", "r²SCAN": 11.15, "PBEsol": 11.36, "RPBE": 9.89, "optB86b-vdW": 10.97}, {"member": "Ir", "note": "Its own record lists a doubt.", "r²SCAN": 10.07, "PBEsol": 10.32, "RPBE": 8.88, "optB86b-vdW": 9.97}, {"member": "Pt", "note": "Its own record lists a doubt.", "r²SCAN": 9.99, "PBEsol": 10.19, "RPBE": 8.84, "optB86b-vdW": 9.89}, {"member": "Au", "r²SCAN": 11.88, "PBEsol": 11.88, "RPBE": 10.65, "optB86b-vdW": 11.61}, {"member": "Bi", "r²SCAN": 14.48, "PBEsol": 14.15, "RPBE": 13.06, "optB86b-vdW": 13.96}], "agreement": {"margin": 0.05, "PBEsol against r²SCAN": {"on_each_member's_sign": {"agree": 24, "disagree": 0}, "on_each_pair's_order": {"agree": 269, "disagree": 1, "too_close_to_tell": 6}, "mean_difference": -0.0875, "mean_absolute_difference_as_percent_of_the_mean_size": 1.9, "mean_absolute_difference_in_changes_between_members_as_percent_of_their_mean_size": 10.1}, "RPBE against r²SCAN": {"on_each_member's_sign": {"agree": 24, "disagree": 0}, "on_each_pair's_order": {"agree": 269, "disagree": 0, "too_close_to_tell": 7}, "mean_difference": -1.18, "mean_absolute_difference_as_percent_of_the_mean_size": 11.7, "mean_absolute_difference_in_changes_between_members_as_percent_of_their_mean_size": 6.3}, "optB86b-vdW against r²SCAN": {"on_each_member's_sign": {"agree": 24, "disagree": 0}, "on_each_pair's_order": {"agree": 271, "disagree": 0, "too_close_to_tell": 5}, "mean_difference": -0.294, "mean_absolute_difference_as_percent_of_the_mean_size": 2.9, "mean_absolute_difference_in_changes_between_members_as_percent_of_their_mean_size": 7.5}}}, {"quantity": "the migration barrier of the guest and a vacancy as a pair, along the easiest direction, in eV", "methods_and_checks": ["Calculated in the DFT code at 0 K, at r²SCAN's structures, which began from a learned potential's search. The other methods are single points. In compounds, activation energies were on average 51% off the measured ones, and 9 of 10 were too high. That misses our mark for the values."], "members": [{"member": "Be", "note": "Its own record lists a doubt.", "r²SCAN": 3.32, "PBEsol": 3.08, "RPBE": 2.92, "optB86b-vdW": 3.07}, {"member": "Al", "note": "A host atom's hop limits the path, and atoms can take wrong sites well under its top. Cycles with two host atoms on wrong sites weren't tried, so the barrier is an upper bound. Its own record lists a doubt.", "r²SCAN": 3.01, "PBEsol": 3.02, "RPBE": 2.75, "optB86b-vdW": 2.92}, {"member": "Si", "note": "A host atom's hop limits the path, and atoms can take wrong sites well under its top. Cycles with two host atoms on wrong sites weren't tried, so the barrier is an upper bound. Its own record lists a doubt.", "r²SCAN": 3.72, "PBEsol": 3.57, "RPBE": 3.38, "optB86b-vdW": 3.52}, {"member": "Mn", "note": "Its own record lists a doubt.", "r²SCAN": 3.33, "PBEsol": 3.26, "RPBE": 3.03, "optB86b-vdW": 3.2}, {"member": "Fe", "note": "A host atom's hop limits the path, and atoms can take wrong sites well under its top. Cycles with two host atoms on wrong sites weren't tried, so the barrier is an upper bound. Its own record lists a doubt.", "r²SCAN": 3.57, "PBEsol": 3.39, "RPBE": 3.18, "optB86b-vdW": 3.34}, {"member": "Co", "note": "A host atom's hop limits the path, and atoms can take wrong sites well under its top. Cycles with two host atoms on wrong sites weren't tried, so the barrier is an upper bound. Its own record lists a doubt.", "r²SCAN": 3.62, "PBEsol": 3.45, "RPBE": 3.24, "optB86b-vdW": 3.4}, {"member": "Ni", "note": "Its own record lists a doubt.", "r²SCAN": 3.42, "PBEsol": 3.0, "RPBE": 2.86, "optB86b-vdW": 2.97}, {"member": "Cu", "note": "A host atom's hop limits the path, and atoms can take wrong sites well under its top. Cycles with two host atoms on wrong sites weren't tried, so the barrier is an upper bound. Its own record lists a doubt.", "r²SCAN": 2.94, "PBEsol": 2.65, "RPBE": 2.51, "optB86b-vdW": 2.63}, {"member": "Zn", "note": "A host atom's hop limits the path, and atoms can take wrong sites well under its top. Cycles with two host atoms on wrong sites weren't tried, so the barrier is an upper bound. Its own record lists a doubt.", "r²SCAN": 3.0, "PBEsol": 2.79, "RPBE": 2.64, "optB86b-vdW": 2.76}, {"member": "Ga", "note": "A host atom's hop limits the path, and atoms can take wrong sites well under its top. Cycles with two host atoms on wrong sites weren't tried, so the barrier is an upper bound. Its own record lists a doubt.", "r²SCAN": 3.39, "PBEsol": 3.16, "RPBE": 3.05, "optB86b-vdW": 3.15}, {"member": "Ge", "note": "Its own record lists a doubt.", "r²SCAN": 3.75, "PBEsol": 3.62, "RPBE": 3.42, "optB86b-vdW": 3.57}, {"member": "Ru", "note": "A host atom's hop limits the path, and atoms can take wrong sites well under its top. Cycles with two host atoms on wrong sites weren't tried, so the barrier is an upper bound. Its own record lists a doubt.", "r²SCAN": 3.74, "PBEsol": 3.64, "RPBE": 3.38, "optB86b-vdW": 3.62}, {"member": "Rh", "note": "A host atom's hop limits the path, and atoms can take wrong sites well under its top. Cycles with two host atoms on wrong sites weren't tried, so the barrier is an upper bound. Its own record lists a doubt.", "r²SCAN": 3.9, "PBEsol": 3.8, "RPBE": 3.44, "optB86b-vdW": 3.77}, {"member": "Pd", "note": "A host atom's hop limits the path, and atoms can take wrong sites well under its top. Cycles with two host atoms on wrong sites weren't tried, so the barrier is an upper bound. Its own record lists a doubt.", "r²SCAN": 3.57, "PBEsol": 3.28, "RPBE": 3.06, "optB86b-vdW": 3.28}, {"member": "Ag", "note": "A host atom's hop limits the path, and atoms can take wrong sites well under its top. Cycles with two host atoms on wrong sites weren't tried, so the barrier is an upper bound. Its own record lists a doubt.", "r²SCAN": 3.42, "PBEsol": 3.34, "RPBE": 3.02, "optB86b-vdW": 3.27}, {"member": "Cd", "note": "A host atom's hop limits the path, and atoms can take wrong sites well under its top. Cycles with two host atoms on wrong sites weren't tried, so the barrier is an upper bound. Its own record lists a doubt.", "r²SCAN": 3.69, "PBEsol": 3.49, "RPBE": 3.14, "optB86b-vdW": 3.4}, {"member": "In", "note": "A host atom's hop limits the path, and atoms can take wrong sites well under its top. Cycles with two host atoms on wrong sites weren't tried, so the barrier is an upper bound. Its own record lists a doubt.", "r²SCAN": 3.91, "PBEsol": 3.66, "RPBE": 3.4, "optB86b-vdW": 3.6}, {"member": "Sn", "note": "A host atom's hop limits the path, and atoms can take wrong sites well under its top. Cycles with two host atoms on wrong sites weren't tried, so the barrier is an upper bound. Its own record lists a doubt.", "r²SCAN": 3.81, "PBEsol": 3.66, "RPBE": 3.5, "optB86b-vdW": 3.62}, {"member": "Sb", "note": "A host atom's hop limits the path, and atoms can take wrong sites well under its top. Cycles with two host atoms on wrong sites weren't tried, so the barrier is an upper bound. Its own record lists a doubt.", "r²SCAN": 4.34, "PBEsol": 4.17, "RPBE": 3.96, "optB86b-vdW": 4.11}, {"member": "Os", "note": "Its own record lists a doubt.", "r²SCAN": 3.93, "PBEsol": 3.84, "RPBE": 3.54, "optB86b-vdW": 3.8}, {"member": "Ir", "note": "A host atom's hop limits the path, and atoms can take wrong sites well under its top. Cycles with two host atoms on wrong sites weren't tried, so the barrier is an upper bound. Its own record lists a doubt.", "r²SCAN": 3.9, "PBEsol": 3.88, "RPBE": 3.43, "optB86b-vdW": 3.79}, {"member": "Pt", "note": "A host atom's hop limits the path, and atoms can take wrong sites well under its top. Cycles with two host atoms on wrong sites weren't tried, so the barrier is an upper bound. Its own record lists a doubt.", "r²SCAN": 3.87, "PBEsol": 3.64, "RPBE": 3.46, "optB86b-vdW": 3.61}, {"member": "Au", "note": "A host atom's hop limits the path, and atoms can take wrong sites well under its top. Cycles with two host atoms on wrong sites weren't tried, so the barrier is an upper bound. Its own record lists a doubt.", "r²SCAN": 3.79, "PBEsol": 3.67, "RPBE": 3.41, "optB86b-vdW": 3.62}, {"member": "Bi", "note": "A host atom's hop limits the path, and atoms can take wrong sites well under its top. Cycles with two host atoms on wrong sites weren't tried, so the barrier is an upper bound. Its own record lists a doubt.", "r²SCAN": 4.32, "PBEsol": 4.31, "RPBE": 3.89, "optB86b-vdW": 4.19}], "agreement": {"margin": 0.05, "PBEsol against r²SCAN": {"on_each_member's_sign": {"agree": 24, "disagree": 0}, "on_each_pair's_order": {"agree": 232, "disagree": 4, "too_close_to_tell": 40}, "mean_difference": -0.162, "mean_absolute_difference_as_percent_of_the_mean_size": 4.5, "mean_absolute_difference_in_changes_between_members_as_percent_of_their_mean_size": 27.6}, "RPBE against r²SCAN": {"on_each_member's_sign": {"agree": 24, "disagree": 0}, "on_each_pair's_order": {"agree": 223, "disagree": 6, "too_close_to_tell": 47}, "mean_difference": -0.402, "mean_absolute_difference_as_percent_of_the_mean_size": 11.1, "mean_absolute_difference_in_changes_between_members_as_percent_of_their_mean_size": 21.3}, "optB86b-vdW against r²SCAN": {"on_each_member's_sign": {"agree": 24, "disagree": 0}, "on_each_pair's_order": {"agree": 234, "disagree": 2, "too_close_to_tell": 40}, "mean_difference": -0.21, "mean_absolute_difference_as_percent_of_the_mean_size": 5.8, "mean_absolute_difference_in_changes_between_members_as_percent_of_their_mean_size": 22.7}}}, {"quantity": "the activation energy at a fixed concentration of vacancies, in eV", "methods_and_checks": ["Calculated in the DFT code at 0 K, at r²SCAN's structures, which began from a learned potential's search. The other methods are single points. In compounds, activation energies were on average 51% off the measured ones, and 9 of 10 were too high. That misses our mark for the values."], "members": [{"member": "Be", "note": "Its own record lists a doubt.", "r²SCAN": 2.01, "PBEsol": 2.01, "RPBE": 1.84, "optB86b-vdW": 2.0}, {"member": "Al", "note": "A host atom's hop limits the path, and atoms can take wrong sites well under its top. Cycles with two host atoms on wrong sites weren't tried, so the barrier is an upper bound. Its own record lists a doubt.", "PBEsol": 2.29, "RPBE": 2.13, "optB86b-vdW": 2.14}, {"member": "Si", "note": "A host atom's hop limits the path, and atoms can take wrong sites well under its top. Cycles with two host atoms on wrong sites weren't tried, so the barrier is an upper bound. Its own record lists a doubt.", "r²SCAN": 3.15, "PBEsol": 3.12, "RPBE": 2.88, "optB86b-vdW": 3.06}, {"member": "Mn", "note": "Its own record lists a doubt.", "r²SCAN": 2.88, "PBEsol": 2.81, "RPBE": 2.61, "optB86b-vdW": 2.75}, {"member": "Fe", "note": "A host atom's hop limits the path, and atoms can take wrong sites well under its top. Cycles with two host atoms on wrong sites weren't tried, so the barrier is an upper bound. Its own record lists a doubt.", "r²SCAN": 1.92, "PBEsol": 1.87, "RPBE": 1.77, "optB86b-vdW": 1.86}, {"member": "Co", "note": "A host atom's hop limits the path, and atoms can take wrong sites well under its top. Cycles with two host atoms on wrong sites weren't tried, so the barrier is an upper bound. Its own record lists a doubt.", "r²SCAN": 2.41, "PBEsol": 2.35, "RPBE": 2.22, "optB86b-vdW": 2.34}, {"member": "Ni", "note": "Its own record lists a doubt.", "r²SCAN": 2.47, "PBEsol": 2.25, "optB86b-vdW": 2.25}, {"member": "Cu", "note": "A host atom's hop limits the path, and atoms can take wrong sites well under its top. Cycles with two host atoms on wrong sites weren't tried, so the barrier is an upper bound. Its own record lists a doubt.", "r²SCAN": 2.44, "PBEsol": 2.18, "RPBE": 2.05, "optB86b-vdW": 2.18}, {"member": "Zn", "note": "A host atom's hop limits the path, and atoms can take wrong sites well under its top. Cycles with two host atoms on wrong sites weren't tried, so the barrier is an upper bound. Its own record lists a doubt.", "r²SCAN": 2.72, "PBEsol": 2.36, "RPBE": 2.26, "optB86b-vdW": 2.35}, {"member": "Ga", "note": "A host atom's hop limits the path, and atoms can take wrong sites well under its top. Cycles with two host atoms on wrong sites weren't tried, so the barrier is an upper bound. Its own record lists a doubt.", "r²SCAN": 2.83, "PBEsol": 2.72, "RPBE": 2.56, "optB86b-vdW": 2.69}, {"member": "Ge", "note": "Its own record lists a doubt.", "r²SCAN": 3.17, "PBEsol": 3.16, "RPBE": 2.91, "optB86b-vdW": 3.09}, {"member": "Ru", "note": "A host atom's hop limits the path, and atoms can take wrong sites well under its top. Cycles with two host atoms on wrong sites weren't tried, so the barrier is an upper bound. Its own record lists a doubt.", "r²SCAN": 2.2, "PBEsol": 2.12, "RPBE": 1.97, "optB86b-vdW": 2.08}, {"member": "Rh", "note": "A host atom's hop limits the path, and atoms can take wrong sites well under its top. Cycles with two host atoms on wrong sites weren't tried, so the barrier is an upper bound. Its own record lists a doubt.", "r²SCAN": 2.49, "PBEsol": 2.39, "RPBE": 2.21, "optB86b-vdW": 2.38}, {"member": "Pd", "note": "A host atom's hop limits the path, and atoms can take wrong sites well under its top. Cycles with two host atoms on wrong sites weren't tried, so the barrier is an upper bound. Its own record lists a doubt.", "r²SCAN": 2.55, "PBEsol": 2.24, "RPBE": 2.12, "optB86b-vdW": 2.25}, {"member": "Ag", "note": "A host atom's hop limits the path, and atoms can take wrong sites well under its top. Cycles with two host atoms on wrong sites weren't tried, so the barrier is an upper bound. Its own record lists a doubt.", "r²SCAN": 2.43, "PBEsol": 2.37, "RPBE": 2.11, "optB86b-vdW": 2.29}, {"member": "Cd", "note": "A host atom's hop limits the path, and atoms can take wrong sites well under its top. Cycles with two host atoms on wrong sites weren't tried, so the barrier is an upper bound. Its own record lists a doubt.", "r²SCAN": 2.61, "PBEsol": 2.29, "optB86b-vdW": 2.2}, {"member": "In", "note": "A host atom's hop limits the path, and atoms can take wrong sites well under its top. Cycles with two host atoms on wrong sites weren't tried, so the barrier is an upper bound. Its own record lists a doubt.", "PBEsol": 2.44, "RPBE": 2.25, "optB86b-vdW": 2.38}, {"member": "Sn", "note": "A host atom's hop limits the path, and atoms can take wrong sites well under its top. Cycles with two host atoms on wrong sites weren't tried, so the barrier is an upper bound. Its own record lists a doubt.", "r²SCAN": 2.95, "PBEsol": 2.92, "RPBE": 2.71, "optB86b-vdW": 2.86}, {"member": "Sb", "note": "A host atom's hop limits the path, and atoms can take wrong sites well under its top. Cycles with two host atoms on wrong sites weren't tried, so the barrier is an upper bound. Its own record lists a doubt.", "r²SCAN": 3.48, "PBEsol": 3.42, "RPBE": 3.18, "optB86b-vdW": 3.34}, {"member": "Os", "note": "Its own record lists a doubt.", "r²SCAN": 1.97, "PBEsol": 1.84, "RPBE": 1.82, "optB86b-vdW": 1.87}, {"member": "Ir", "note": "A host atom's hop limits the path, and atoms can take wrong sites well under its top. Cycles with two host atoms on wrong sites weren't tried, so the barrier is an upper bound. Its own record lists a doubt.", "r²SCAN": 2.32, "PBEsol": 2.28, "RPBE": 2.06, "optB86b-vdW": 2.23}, {"member": "Pt", "note": "A host atom's hop limits the path, and atoms can take wrong sites well under its top. Cycles with two host atoms on wrong sites weren't tried, so the barrier is an upper bound. Its own record lists a doubt.", "r²SCAN": 2.56, "PBEsol": 2.43, "RPBE": 2.26, "optB86b-vdW": 2.38}, {"member": "Au", "note": "A host atom's hop limits the path, and atoms can take wrong sites well under its top. Cycles with two host atoms on wrong sites weren't tried, so the barrier is an upper bound. Its own record lists a doubt.", "r²SCAN": 2.53, "PBEsol": 2.53, "RPBE": 2.26, "optB86b-vdW": 2.46}, {"member": "Bi", "note": "A host atom's hop limits the path, and atoms can take wrong sites well under its top. Cycles with two host atoms on wrong sites weren't tried, so the barrier is an upper bound. Its own record lists a doubt.", "r²SCAN": 3.3, "PBEsol": 3.41, "RPBE": 2.95, "optB86b-vdW": 3.26}]}, {"quantity": "the binding energy of the lowest pair of the guest and a vacancy, positive where they attract, in eV", "methods_and_checks": ["Calculated in the DFT code at 0 K, at r²SCAN's structures, which began from a learned potential's search. The other methods are single points. In compounds, activation energies were on average 51% off the measured ones, and 9 of 10 were too high. That misses our mark for the values."], "members": [{"member": "Be", "note": "Its own record lists a doubt.", "r²SCAN": 1.31, "PBEsol": 1.08, "RPBE": 1.09, "optB86b-vdW": 1.07}, {"member": "Al", "note": "A host atom's hop limits the path, and atoms can take wrong sites well under its top. Cycles with two host atoms on wrong sites weren't tried, so the barrier is an upper bound. Its own record lists a doubt.", "PBEsol": 0.73, "RPBE": 0.62, "optB86b-vdW": 0.77}, {"member": "Si", "note": "A host atom's hop limits the path, and atoms can take wrong sites well under its top. Cycles with two host atoms on wrong sites weren't tried, so the barrier is an upper bound. Its own record lists a doubt.", "r²SCAN": 0.57, "PBEsol": 0.45, "RPBE": 0.49, "optB86b-vdW": 0.46}, {"member": "Mn", "note": "Its own record lists a doubt.", "r²SCAN": 0.46, "PBEsol": 0.45, "RPBE": 0.42, "optB86b-vdW": 0.45}, {"member": "Fe", "note": "A host atom's hop limits the path, and atoms can take wrong sites well under its top. Cycles with two host atoms on wrong sites weren't tried, so the barrier is an upper bound. Its own record lists a doubt.", "r²SCAN": 1.65, "PBEsol": 1.53, "RPBE": 1.4, "optB86b-vdW": 1.48}, {"member": "Co", "note": "A host atom's hop limits the path, and atoms can take wrong sites well under its top. Cycles with two host atoms on wrong sites weren't tried, so the barrier is an upper bound. Its own record lists a doubt.", "r²SCAN": 1.21, "PBEsol": 1.1, "RPBE": 1.03, "optB86b-vdW": 1.07}, {"member": "Ni", "note": "Its own record lists a doubt.", "r²SCAN": 0.95, "PBEsol": 0.75, "RPBE": 0.75, "optB86b-vdW": 0.72}, {"member": "Cu", "note": "A host atom's hop limits the path, and atoms can take wrong sites well under its top. Cycles with two host atoms on wrong sites weren't tried, so the barrier is an upper bound. Its own record lists a doubt.", "r²SCAN": 0.5, "PBEsol": 0.47, "RPBE": 0.46, "optB86b-vdW": 0.45}, {"member": "Zn", "note": "A host atom's hop limits the path, and atoms can take wrong sites well under its top. Cycles with two host atoms on wrong sites weren't tried, so the barrier is an upper bound. Its own record lists a doubt.", "r²SCAN": 0.28, "PBEsol": 0.42, "RPBE": 0.38, "optB86b-vdW": 0.41}, {"member": "Ga", "note": "A host atom's hop limits the path, and atoms can take wrong sites well under its top. Cycles with two host atoms on wrong sites weren't tried, so the barrier is an upper bound. Its own record lists a doubt.", "r²SCAN": 0.56, "PBEsol": 0.45, "RPBE": 0.5, "optB86b-vdW": 0.46}, {"member": "Ge", "note": "Its own record lists a doubt.", "r²SCAN": 0.58, "PBEsol": 0.46, "RPBE": 0.51, "optB86b-vdW": 0.47}, {"member": "Ru", "note": "A host atom's hop limits the path, and atoms can take wrong sites well under its top. Cycles with two host atoms on wrong sites weren't tried, so the barrier is an upper bound. Its own record lists a doubt.", "r²SCAN": 1.54, "PBEsol": 1.52, "RPBE": 1.41, "optB86b-vdW": 1.54}, {"member": "Rh", "note": "A host atom's hop limits the path, and atoms can take wrong sites well under its top. Cycles with two host atoms on wrong sites weren't tried, so the barrier is an upper bound. Its own record lists a doubt.", "r²SCAN": 1.41, "PBEsol": 1.41, "optB86b-vdW": 1.39}, {"member": "Pd", "note": "A host atom's hop limits the path, and atoms can take wrong sites well under its top. Cycles with two host atoms on wrong sites weren't tried, so the barrier is an upper bound. Its own record lists a doubt.", "r²SCAN": 1.02, "PBEsol": 1.04, "RPBE": 0.94, "optB86b-vdW": 1.03}, {"member": "Ag", "note": "A host atom's hop limits the path, and atoms can take wrong sites well under its top. Cycles with two host atoms on wrong sites weren't tried, so the barrier is an upper bound. Its own record lists a doubt.", "r²SCAN": 0.99, "PBEsol": 0.97, "optB86b-vdW": 0.98}, {"member": "Cd", "note": "A host atom's hop limits the path, and atoms can take wrong sites well under its top. Cycles with two host atoms on wrong sites weren't tried, so the barrier is an upper bound. Its own record lists a doubt.", "r²SCAN": 1.08, "PBEsol": 1.2, "RPBE": 1.04, "optB86b-vdW": 1.2}, {"member": "In", "note": "A host atom's hop limits the path, and atoms can take wrong sites well under its top. Cycles with two host atoms on wrong sites weren't tried, so the barrier is an upper bound. Its own record lists a doubt.", "PBEsol": 1.22, "RPBE": 1.16, "optB86b-vdW": 1.22}, {"member": "Sn", "note": "A host atom's hop limits the path, and atoms can take wrong sites well under its top. Cycles with two host atoms on wrong sites weren't tried, so the barrier is an upper bound. Its own record lists a doubt.", "r²SCAN": 0.86, "PBEsol": 0.75, "RPBE": 0.79, "optB86b-vdW": 0.76}, {"member": "Sb", "note": "A host atom's hop limits the path, and atoms can take wrong sites well under its top. Cycles with two host atoms on wrong sites weren't tried, so the barrier is an upper bound. Its own record lists a doubt.", "r²SCAN": 0.87, "PBEsol": 0.75, "RPBE": 0.78, "optB86b-vdW": 0.76}, {"member": "Os", "note": "Its own record lists a doubt.", "r²SCAN": 1.96, "PBEsol": 1.99, "RPBE": 1.72, "optB86b-vdW": 1.93}, {"member": "Ir", "note": "A host atom's hop limits the path, and atoms can take wrong sites well under its top. Cycles with two host atoms on wrong sites weren't tried, so the barrier is an upper bound. Its own record lists a doubt.", "r²SCAN": 1.58, "PBEsol": 1.6, "RPBE": 1.37, "optB86b-vdW": 1.56}, {"member": "Pt", "note": "A host atom's hop limits the path, and atoms can take wrong sites well under its top. Cycles with two host atoms on wrong sites weren't tried, so the barrier is an upper bound. Its own record lists a doubt.", "r²SCAN": 1.3, "PBEsol": 1.21, "RPBE": 1.2}, {"member": "Au", "note": "A host atom's hop limits the path, and atoms can take wrong sites well under its top. Cycles with two host atoms on wrong sites weren't tried, so the barrier is an upper bound. Its own record lists a doubt.", "r²SCAN": 1.26, "PBEsol": 1.13, "RPBE": 1.16, "optB86b-vdW": 1.16}, {"member": "Bi", "note": "A host atom's hop limits the path, and atoms can take wrong sites well under its top. Cycles with two host atoms on wrong sites weren't tried, so the barrier is an upper bound. Its own record lists a doubt.", "r²SCAN": 1.02, "PBEsol": 0.89, "RPBE": 0.94, "optB86b-vdW": 0.92}]}]}